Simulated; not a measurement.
{"formula": "Sc3Ir2CuAl3", "space_group": "P-62m", "property": "Mössbauer parameters", "of": {"nucleus": "193Ir"}, "method": {"name": "r²SCAN", "program": "dft", "known_error": "These runs use's own PAW data, which differ from the ground state's."}, "notes": ["Spin–orbit coupling is left out, which can move the gradients at and beside Ir. In our tests it moved some heavy elements' by next to nothing, and Bi's in Bi₂Se₃ by over half."], "structure": {"cell": {"a": 6.892, "c": 3.662}, "sites": [["Sc", "3f", 0.4108, 0, 0], ["Ir", "2d", "1/3", "2/3", 0.5], ["Cu", "1a", 0, 0, 0], ["Al", "3g", 0.7517, 0, 0.5]], "relaxed_in": "r²SCAN", "starting_structure": "a calculated one from the Open Quantum Materials Database"}, "values": {"sites": {"Ir": {"isomer_shift_mm_per_s": 1.91, "quadrupole_splitting_mm_per_s": 4.57, "Vzz_1e21_V_per_m2": 29.7, "asymmetry": 0, "Vzz_axis": "along c"}}}, "ground_state": {"method": "r²SCAN", "program": "dft", "energy_above_hull_meV_per_atom": 94, "magnetic_order": "none"}, "notes_on_the_results": {"notes": ["The parameters are for atoms at rest. Velocities are for the γ ray of 73 keV. The splitting has the sign of eQVzz, for the ground level's tabulated quadrupole moment Q of +751 mb (Stone, IAEA, INDC(NDS)-0833, 2021).", "By Löwdin's projections in the DFT code, Ir's d orbitals hold 8.21 electrons, and dxy + dx²−y² − (dxz + dyz)/2 − dz² is −0.04, with z along the axis of Vzz. These counts move charge from anions to cations, so they compare only between sites with like neighbours, and to about 0.03 electron. A positive imbalance makes Vzz more positive, but uneven p orbitals, which aren't counted, often outweigh it.", "The isomer shift is against Ir metal, from the density at the nucleus by a straight line that is fitted to the measured shifts of 7 sites. So few sites make the known error itself unsure, and five of them are complex ions, which we calculated in salts of our own choice."]}, "run_times": {"this_property": ["r²SCAN single point with electric field gradients (9 atoms, 3,168 k-points): 3.3 min on 4 vCPUs (Intel Xeon).", "r²SCAN single point with electric field gradients on a coarser k-mesh as a check (9 atoms, 1,377 k-points): 63 s on 4 vCPUs (Intel Xeon).", "r²SCAN single point (9 atoms, 686 k-points): 28 s on 4 vCPUs (Intel Xeon).", "Together these used 19 vCPU-minutes."]}}